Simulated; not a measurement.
{"series": "SiH4* + Cl* → SiH3* + HCl* on NiSi₂(111)", "what_changes": "the layer that covers the face", "about": "These values are gathered from the members' own records, and the series may have further members that aren't given here. A pair of members is compared in the methods that have both. The methods disagree on it if two put it in opposite orders, each by more than any stated margin, and it's otherwise too close to tell if one is within that margin. Signs are counted likewise. A percentage is null where the mean size is within the margin. Agreement between methods doesn't show that they're right.", "quantities": [{"quantity": "the top above the reactants, in eV", "methods_and_checks": ["Plane-wave PAW DFT. rev-vdW-DF2 made the structures and vibrations, from starts that learned potentials proposed, and r²SCAN+rVV10, optB88-vdW and RPBE are single points on those structures. optB88-vdW is close kin to rev-vdW-DF2, so their agreement shows little. RPBE has no dispersion, so it binds large fragments too weakly, to the slab and to each other. A star marks what is adsorbed. Energies are electronic, with no zero-point energy unless they say so. PET-MAD ran with D3 dispersion. A covered cell keeps its whole layer, and no barrier to getting through that is counted. Against 15 barriers of small molecules on Ru, Rh, Ir and NiAl, derived from measurements (three are those of functionals that match molecular beams, one of them RPBE), the mean absolute error was 0.41 eV (46% of the mean size) in rev-vdW-DF2, 0.50 (55%) in r²SCAN+rVV10, 0.35 (39%) in optB88-vdW and 0.16 (18%) in RPBE. On average rev-vdW-DF2 put the 7 from the gas 0.56 eV (77%) too low, the 5 splittings on the surface 0.29 eV (31%) too low and the 3 recombinations 0.28 eV (22%) too high. In rev-vdW-DF2, 29 differences between them of over 0.2 eV (0.87 on average) were 58% off, and 86% had the right sign. So rev-vdW-DF2 missed our pass mark (0.2 eV and 25%, with differences under 50% off and 85% right in sign). RPBE met it. Trends between faces are barely tested. No measured case had a halogen, a precursor or a large ligand, or was on Mo or a silicide. That check is of clean faces. Among spectators only two values were checked, water's binding among O on Ru and CO's barrier to burning among O on Rh (with 0.44 of a layer, against the measured 0.5), and the mean absolute error was 0.18 eV (20% of the mean size) in rev-vdW-DF2, 0.33 (37%) in r²SCAN+rVV10, 0.18 (21%) in optB88-vdW and 0.27 (30%) in RPBE. These are too few for a pass."], "members": [{"member": "none", "note": "On the lowest proposed path DFT couldn't converge this step's saddle, so the barrier is only an estimate, which may be too high or too low.", "rev-vdW-DF2": 1.29, "r²SCAN+rVV10": 1.3, "optB88-vdW": 1.44, "RPBE": 1.56}, {"member": "Cl*, 11 in the cell, or 9.5 a nm²", "note": "Its own record lists doubts. ", "rev-vdW-DF2": 2.89, "r²SCAN+rVV10": 3.03, "optB88-vdW": 3.05, "RPBE": 3.72}], "agreement": {"margin": 0.05, "all methods but RPBE": {"on_each_member's_sign": {"agree": 2, "disagree": 0}, "on_each_pair's_order": {"agree": 1, "disagree": 0}}, "all methods": {"on_each_member's_sign": {"agree": 2, "disagree": 0}, "on_each_pair's_order": {"agree": 1, "disagree": 0}}, "r²SCAN+rVV10 against rev-vdW-DF2": {"on_each_member's_sign": {"agree": 2, "disagree": 0}, "on_each_pair's_order": {"agree": 1, "disagree": 0}, "mean_difference": 0.075, "mean_absolute_difference_as_percent_of_the_mean_size": 3.6, "mean_absolute_difference_in_changes_between_members_as_percent_of_their_mean_size": 8.1}, "optB88-vdW against rev-vdW-DF2": {"on_each_member's_sign": {"agree": 2, "disagree": 0}, "on_each_pair's_order": {"agree": 1, "disagree": 0}, "mean_difference": 0.155, "mean_absolute_difference_as_percent_of_the_mean_size": 7.4, "mean_absolute_difference_in_changes_between_members_as_percent_of_their_mean_size": 0.6}, "RPBE against rev-vdW-DF2": {"on_each_member's_sign": {"agree": 2, "disagree": 0}, "on_each_pair's_order": {"agree": 1, "disagree": 0}, "mean_difference": 0.55, "mean_absolute_difference_as_percent_of_the_mean_size": 26.3, "mean_absolute_difference_in_changes_between_members_as_percent_of_their_mean_size": 35.0}}}]}